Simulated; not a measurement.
{"formula": "MgPt3", "space_group": "Cmmm", "property": "orbital make-up of the electronic states", "method": {"name": "r²SCAN, with Löwdin's projections of the states", "program": "our DFT code", "known_error": "In our tests on 61 crystals, our DFT code and VASP agreed within 0.05 eV on a centre and 1 point on a share nine times in ten, but another choice of orbitals often changes a share by 10 to 60% of itself, and typically moves a centre by 0.1 eV, or by 0.3 for an early metal's d and 0.7 for a metal's p."}, "notes": ["Our DFT code projects the states on free atoms' orbitals, made orthogonal by Löwdin's method, and our own script averages over energy, so counts and shares are approximate.", "A shell's centre is the mean energy of the middle 80% of its filled states, over all its element's atoms, and its marks are the means around their 10% and 90% points. Its count includes its share of the bonds, so a formally empty shell has one too.", "Energies are from the Fermi level, and states are counted down to −12 eV. A shell may have gaps between its marks, so its centre is a mean and needn't be a level. Weight in a distant band can pull a mark far out, and the centre too.", "Densities of states are of both spins, and are converged to about 5%, except beside narrow peaks and in dips. Those at the Fermi level are averaged over about 0.1 eV, so beside a steep edge they take in its tail.", "The rest of the states lies in shells that aren't named, such as most elements' outer s, or in no orbital, as between the atoms. Most metals' empty p shells aren't projected on, so their neighbours' counts and shares take in part of that weight.", "These states are calculated without spin–orbit coupling, which would split Pt 5d."], "values": {"filled_shells": {"Pt 5d": {"electrons_per_atom": 9.1, "centre_eV": -3.4, "lower_mark_eV": -5.8, "upper_mark_eV": -1.1}}, "states_at_the_fermi_level_per_eV_per_atom": 0.72, "mean_states_per_eV_per_atom_in_ranges_from_the_fermi_level": {"−1.5 to 0 eV": 0.79, "−0.3 to 0 eV": 0.73, "0 to 0.3 eV": 0.59, "0 to 1.5 eV": 0.37}, "shares_at_the_fermi_level_percent": {"Pt 5d": 86, "the rest": 14}, "states_at_the_fermi_level_per_eV_per_atom_of_its_element": {"Pt 5d": 0.82}}, "structure": {"cell": {"a": 5.622, "b": 7.609, "c": 2.853}, "sites": [["Mg", "2a", 0, 0, 0], ["Pt", "2b", 0.5, 0, 0], ["Pt", "4f", 0.25, 0.25, 0.5]], "relaxed_in": "r²SCAN", "starting_structure": "a calculated one from the Alexandria database"}, "ground_state": {"method": "r²SCAN", "program": "our DFT code", "energy_above_hull_meV_per_atom": 54, "magnetic_order": "none"}, "notes_on_the_results": {"notes": ["Within 1.5 eV of the Fermi level the density of states, per eV and atom and averaged over about 0.1 eV, is highest (1.18) at −1.35 eV. Within 1.5 eV of the Fermi level it is lowest (0.27) at +1.10 eV.", "The remaining notes are on the crystal's structure and ground state.", "The crystal lies 54 meV per atom above another structure of this formula, one from the Materials Project in space group Pm-3m."]}, "run_times": {"this_property": ["Our DFT code, r²SCAN single point with density of states (4 atoms, 768 k-points, 5,175-point k-mesh for the density of states): 64 s on 4 vCPUs (Intel Xeon)."]}}